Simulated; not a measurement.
{"formula": "AgIn5Te8", "space_group": "P-42m", "property": "Bader charges", "method": {"name": "r²SCAN+rVV10, with Bader's analysis of the density", "program": "our DFT code", "known_error": "In our tests on over 100 crystals, our DFT code's and VASP's mean charges of an element differed by 0.01 e in the median, and by about 0.3 e at most, in perchlorates, where our DFT code's match a calculation with all the electrons."}, "notes": ["Sites are numbered by element in the order of the structure's list, and are given only where an element's atoms differ by 0.05 e or more.", "A Bader charge is not an oxidation state: in a salt it's usually smaller, and in an alloy it also counts how the atoms share the space.", "Our own script averages the atoms' charges, and gives any maximum of the density on a bond between two like atoms of a non-metal or metalloid to those atoms.", "The values leave out spin–orbit coupling.", "The remaining notes are on the crystal's structure and ground state.", "r²SCAN+rVV10 puts Cu's and Ag's filled d levels too high, so such a compound's gap is typically 0.6 to 1.1 eV too narrow, and can close.", "With spin–orbit coupling a gap in r²SCAN+rVV10 is usually too narrow, so it needn't be nearer the real one than the gap without."], "structure": {"cell": {"a": 6.23, "c": 12.595}, "sites": [["Ag", "1a", 0, 0, 0], ["In", "1b", 0.5, 0.5, 0.5], ["In", "4m", 0, 0.5, 0.244], ["Te", "4n", 0.2232, 0.2232, 0.3877], ["Te", "4n", 0.2727, 0.2727, 0.8883]], "relaxed_in": "r²SCAN+rVV10", "starting_structure": "a calculated one from the Materials Project"}, "values": {"mean_charges_e": {"Ag": 0.11, "In": 0.8, "Te": -0.51}, "charges_of_unlike_sites_e": {"Te1": -0.56, "Te2": -0.47}, "mean_basin_volumes_Å3": {"Ag": 25.3, "In": 24.7, "Te": 42.5}}, "ground_state": {"method": "r²SCAN+rVV10", "program": "our DFT code", "energy_above_hull_meV_per_atom": 0, "magnetic_order": "none"}, "run_times": {"this_property": ["Our DFT code, r²SCAN+rVV10 single point with Bader charges (14 atoms, 72 k-points): 47 s on 4 vCPUs (AMD EPYC)."]}}